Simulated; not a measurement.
{"formula": "Ca9Sn3O2", "space_group": "P-3m1", "property": "surface energy and band edges", "of": {"face": "(0 0 0 1)", "termination": "Ca3Sn, with O at 1.40 Å, Ca3Sn at 2.78 Å and O at 4.16 Å beneath it as cut"}, "method": {"name": "r²SCAN on a slab, with HSE06 for the band edges that are marked so", "program": "dft", "known_error": "In our tests on ten faces, ionisation energies were on average 0.4 eV off in HSE06 and 0.8 in r²SCAN, and up to 1.1 and 1.7 too low (MgO), and seven faces' affinities 0.3 and 0.4 eV off on average, and up to 0.9 and 1.2; the surface energy is untested."}, "notes": ["The band edges given are the crystal's own.", "The surface stress is rough: in our test on one face of a metal, it went from 0.8 to 1.9 N/m with the mesh and the thickness.", "The cut breaks 14.5 Ca–Sn (3.47 Å) bonds per nm², for the two new faces together.", "The slab is bare and stoichiometric. A learned potential (PET-OMat) chose its cut and starting positions, from which r²SCAN relaxed it, with its middle held. A reconstruction may have been missed.", "The values leave out spin–orbit coupling."], "caution": "Some of these results are doubtful; see the notes after them.", "values": {"surface_energy_J_per_m2": 0.94, "ionisation_energy_eV": 3.68, "electron_affinity_eV": 3.36, "ionisation_energy_hse06_eV": 3.84, "electron_affinity_hse06_eV": 3.3, "work_function_eV": 3.3, "gap_at_face_eV": 0.0, "tensile_surface_stress_averaged_over_directions_N_per_m": 0.6, "outer_atoms_move_out_from_slab_middle_A": {"Ca": 0.01, "Sn": -0.09}}, "structure": {"cell": {"a": 6.902, "c": 8.457}, "sites": [["Ca", "3e", 0.5, 0, 0], ["Ca", "6i", 0.1707, 0.8293, 0.3274], ["Sn", "1a", 0, 0, 0], ["Sn", "2d", "1/3", "2/3", 0.667], ["O", "2d", "1/3", "2/3", 0.1637]], "relaxed_in": "r²SCAN", "starting_structure": "a calculated one from the Alexandria database", "slab": {"atoms": 42, "thickness_A": 25.4, "surface_cell": {"a": 6.9, "b": 6.9, "gamma": 120.0}}}, "ground_state": {"method": "r²SCAN", "program": "dft", "energy_above_hull_meV_per_atom": 20, "magnetic_order": "none"}, "notes_on_the_results": {"notes": ["The face has states of its own at the Fermi level. Moments or a larger reconstruction could open a gap and lower the energy.", "HSE06 was run on a mesh that is coarse for a slab with no gap, so its band edges are less sure.", "The remaining notes are on the crystal's structure and ground state.", "In r²SCAN, a gap as narrow as this crystal's is often half the real one, or less."]}, "run_times": {"this_property": ["The learned potential PET-OMat, first guess at the structure, which DFT may not use (14 atoms): 8 s on 4 vCPUs (Intel Xeon).", "The learned potential PET-OMat, screening and relaxations of candidate slabs, 3 runs (at most 128 atoms): from 45 s (1 face) to 6.2 min (12 faces) on 16 vCPUs (AMD EPYC), summing to 8.2 min.", "r²SCAN relaxation in a fixed cell (42 atoms, 8 k-points, cell with vacuum, 7 steps): 4.4 min on 4 vCPUs (Intel Xeon).", "r²SCAN single point, 3 runs: from 11 s (14 atoms, 100 k-points) to 72 s (42 atoms, 10 k-points, cell with vacuum) on 4 vCPUs, summing to 2.0 min.", "r²SCAN relaxation in a fixed cell, 9 runs (cell with vacuum): from 11 s (28 atoms, 16 k-points, 5 steps) to 92 s (42 atoms, 30 k-points, 5 steps) on 16 vCPUs (AMD EPYC), summing to 7.0 min.", "r²SCAN single point, 12 runs: from 13 s (14 atoms, 8×8×8 k-mesh) to 86 s (42 atoms, 56 k-points, cell with vacuum) on 16 vCPUs (AMD EPYC), summing to 8.2 min.", "r²SCAN single point, 3 runs (28 atoms, cell with vacuum): from 13 s to 41 s (both of those: 9 k-points) on 4 vCPUs (AMD EPYC), summing to 78 s.", "r²SCAN single point with band energies, 3 runs (cell with vacuum): from 64 s (42 atoms, 20 k-points, bands at 16 k-points) to 2.2 min (70 atoms, 10 k-points, bands at 14 k-points) on 16 vCPUs (AMD EPYC), summing to 5.3 min.", "r²SCAN single point with band energies, 2 runs (14 atoms, bands at 1 k-point): 14 s (4×4×4 k-mesh) and 15 s (72 k-points) on 4 vCPUs (AMD EPYC).", "HSE06 single point with band energies (14 atoms, 4×4×4 k-mesh, bands at 2 k-points): 25 s on 16 vCPUs (AMD EPYC 9R45).", "HSE06 single point, 4 runs (cell with vacuum): from 40 s (28 atoms, 9 k-points) to 3.0 min (42 atoms, 6 k-points) on 16 vCPUs (AMD EPYC), summing to 5.9 min.", "Together these used 9.9 vCPU-hours.", "These runs were for 4 cuts of its faces together."]}}